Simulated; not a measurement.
{"formula": "CsLaCo2Br8", "space_group": "R-3", "property": "electric field gradients and quadrupole couplings", "method": {"name": "r²SCAN+U+rVV10 (U = 2.3 eV on Co)", "program": "dft", "known_error": "In our tests on 74 crystals, none a known magnet or with a U, 83 quadrupole couplings lay typically 10% from the measured ones, but small ones can be far off, and in four salts with nearly degenerate d orbitals Fe's Mössbauer splittings were mostly 1.6 to 3 times too large."}, "notes": ["The gradients are for atoms at rest. Vzz is the tensor's principal value of largest size. A coupling is the size of eQVzz/h, for the isotope's tabulated quadrupole moment Q (Stone, IAEA, INDC(NDS)-0833, 2021). A site's number counts its element's sites in the structure's order.", "The gradients are those of the magnetic state, whose order, uneven filling of the orbitals or slight distortion can give a site a gradient or an asymmetry that the structure's symmetry forbids. Where it makes a site's atoms differ, the largest is given. An NQR line leaves out the hyperfine field of that order, which would split it.", "The remaining notes are on the crystal's structure and ground state.", "In our tests on five chlorides and bromides, the gap in r²SCAN with a U was up to 1.5 eV too narrow.", "r²SCAN+U+rVV10 can choose the wrong magnetic order, or give one to a crystal that really has none."], "caution": "The crystal's structure or ground state is in some doubt; see the notes after the results.", "values": {"sites": {"Cs": {"Vzz_1e21_V_per_m2": 2.21, "asymmetry": 0.0, "isotope": "133Cs", "quadrupole_coupling_size_MHz": 0.183, "highest_NQR_line_MHz": 0.039}, "La": {"Vzz_1e21_V_per_m2": -1.47, "asymmetry": 0.0, "isotope": "139La", "quadrupole_coupling_size_MHz": 7.31, "highest_NQR_line_MHz": 1.57}, "Co": {"Vzz_1e21_V_per_m2": 0.77, "asymmetry": 0.0, "isotope": "59Co", "quadrupole_coupling_size_MHz": 7.81, "highest_NQR_line_MHz": 1.67}, "Br1": {"Vzz_1e21_V_per_m2": 22.5, "asymmetry": 0.0, "Vzz_axis": "along c (towards a neighbouring Co)", "isotope": "79Br", "quadrupole_coupling_size_MHz": 168, "highest_NQR_line_MHz": 84.1}, "Br2": {"Vzz_1e21_V_per_m2": 17.4, "asymmetry": 0.54, "Vzz_axis": "at 12° to its shortest bond (to Co)", "isotope": "79Br", "quadrupole_coupling_size_MHz": 130, "highest_NQR_line_MHz": 68.1}}}, "structure": {"cell": {"a": 6.853, "c": 29.368}, "sites": [["Cs", "3a", 0, 0, 0], ["La", "3b", 0, 0, 0.5], ["Co", "6c", 0, 0, 0.2534], ["Br", "6c", 0, 0, 0.3331], ["Br", "18f", -0.0119, 0.3449, 0.442]], "relaxed_in": "r²SCAN+U+rVV10 (U = 2.3 eV on Co)", "starting_structure": "a calculated one from the Alexandria database"}, "ground_state": {"method": "r²SCAN+U+rVV10", "program": "dft", "energy_above_hull_meV_per_atom": 75, "magnetic_order": "antiferromagnetic", "kind_of_order_is_decided_in_this_method": false}, "notes_on_the_results": {"notes": ["By Löwdin's projections, Br1's p orbital along the axis of Vzz holds 1.73 electrons, and the two across it 1.89 each on average; Br2's p orbital along the axis of Vzz holds 1.74 electrons, and the two across it 1.86 each on average. These counts move charge from anions to cations, so they compare only between sites with like neighbours, and to about 0.03 electron. In our tests an imbalance of under 0.2 electron followed the gradient poorly.", "The remaining notes are on the crystal's structure and ground state.", "The magnetic order is undecided, since the lowest states are too close to rank with confidence.", "The gap depends on the order: in r²SCAN+U+rVV10 and on the same k-points, another state, with a net moment of 6.0 μB per formula unit, has a gap that is 0.08 eV narrower.", "The electrons with a U may settle in several states, and this is the lowest that a search found in this cell."]}, "run_times": {"this_property": ["r²SCAN+U+rVV10 single point with electric field gradients (12 atoms, 108 k-points, spin-polarised): 63 s on 16 vCPUs (Intel Xeon).", "r²SCAN+U+rVV10 single point (12 atoms, 108 k-points, spin-polarised): 27 s on 16 vCPUs (AMD EPYC).", "Together these used 24 vCPU-minutes."]}}